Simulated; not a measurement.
{"formula": "(NH4)2V3O8", "space_group": "P4bm", "property": "refractive index and optical absorption", "method": {"name": "r²SCAN+U+rVV10 by independent particles, moved to HSE06's gap, without excitons, local fields, phonons or spin–orbit coupling", "program": "dft", "known_error": "We have no test on magnets, and in our tests on 54 other crystals with direct gaps over 1.2 eV, it missed the refractive index measured below the gap by 3% on average."}, "notes": ["In a magnet one shift for all transitions is crude, and those within an ion's own shell, which colour many such crystals, are missing. Local fields would lower the index and the absorption most for light polarised perpendicular to its layers. In our tests on four layered semiconductors, that index less the one within the layers was 0.2 to 0.6 too high, so a large birefringence may be half the real one, and a small one many times too small or of the wrong sign.", "The onsets share the error of HSE06's gap. In our tests on seven magnetic oxides of Ti or V, HSE06's gap was 0.9 to 2.2 eV wider than the measured one.", "The remaining notes are on the crystal's structure and ground state.", "r²SCAN+U+rVV10 can choose the wrong magnetic order, or give one to a crystal that really has none.", "A U can give moments to a compound with one d electron that really has none, as it does the metal SrVO₃, and VO₂, whose ions really pair."], "caution": "Some of these results are doubtful; see the notes after them.", "structure": {"cell": {"a": 8.867, "c": 5.445}, "sites": [["N", "4c", 0.1734, 0.6734, 0], ["H", "4c", 0.107, 0.607, 0.1087], ["H", "4c", 0.2436, 0.7436, 0.1008], ["H", "8d", 0.1065, 0.7394, 0.8905], ["V", "2a", 0, 0, 0.5357], ["V", "4c", 0.3674, 0.8674, 0.5387], ["O", "2a", 0, 0, 0.2427], ["O", "2b", 0.5, 0, 0.6577], ["O", "4c", 0.3724, 0.8724, 0.2378], ["O", "8d", 0.0818, 0.1934, 0.6467]], "relaxed_in": "r²SCAN+U+rVV10 (U = 1 eV on V)", "starting_structure": "a measured one from the Crystallography Open Database"}, "values": {"refractive_index_at_long_wavelengths": 1.9, "electronic_permittivity": 3.61, "refractive_index_at_589_nm": 1.98, "refractive_index_at_589_nm_by_polarisation": {"across c": 1.99, "along c": 1.95}, "birefringence_at_long_wavelengths": 0.011, "birefringence_at_589_nm": 0.038, "abbe_number": 12, "onset_of_direct_absorption_at_1_per_μm_eV": 2.99, "onset_above_band_gap_eV": 0.04, "onset_of_direct_absorption_at_10_per_μm_eV": 3.09, "direct_absorption_at_589_nm_per_μm": 0, "efficiency_of_an_ideal_solar_cell_0.5_μm_thick_by_direct_absorption_percent": 4.6}, "ground_state": {"method": "r²SCAN+U+rVV10", "program": "dft", "energy_above_hull_meV_per_atom": 35, "magnetic_order": "ferromagnetic", "kind_of_order_is_decided_in_this_method": false}, "notes_on_the_results": {"notes": ["Every transition is moved up by 1.29 eV, which makes the least direct gap 2.94 eV, as in HSE06. That is also its band gap.", "The transition across r²SCAN+U+rVV10's least direct gap, at Γ, is forbidden or nearly so: its Kane energy 2|p|²/m is under 0.01 eV. The first transition at that point whose mean Kane energy is 1 eV or more lies 2.46 eV higher.", "Some polarisation reaches 1 per μm at 2.97 eV, but from 4.81 to 5.06 eV none does, and only at 5.34 eV do they all. By axis, it is first reached at 2.97 eV across c and 5.34 eV along c. In between, the strongest absorption falls back to 0.38 per μm, at 5.02 eV.", "Up to 10 eV, the mean ε₂, smoothed, has 5 peaks, of which the lowest in energy and the most prominent are 1.9 at 3.2 eV, 0.58 at 3.9 eV, 4.2 at 6.5 eV and 4.8 at 9.3 eV.", "Sunlight (AM1.5G) offers 2.2 mA/cm² above the band gap of 2.94 eV, of which a film 500 nm thick on a mirror, with no reflection at its front, absorbs 1.9. With only the radiative loss of a perfect absorber with that gap, a film's efficiency would be 4.6%.", "A weaker band lies below the main absorption, and the onset at 1 per μm may be either's.", "The remaining notes are on the crystal's structure and ground state.", "The magnetic order is undecided, since the lowest states are too close to rank with confidence."]}, "run_times": {"this_property": ["HSE06 single point with band energies (42 atoms, 16 k-points, bands at 2 k-points, spin-polarised): 64 s on 16 vCPUs (AMD EPYC).", "r²SCAN+U+rVV10 single point with independent-particle optics, 2 runs (42 atoms, 128 k-points, spin-polarised): 86 s (1 k-point for the optics, 85 empty bands) and 16 min (133 empty bands) on 16 vCPUs (AMD EPYC).", "Together these used 5.0 vCPU-hours."]}}